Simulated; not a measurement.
{"property": "hyperfine couplings of a paramagnetic defect, as ESR and ENDOR would see them", "host": "β-Ga₂O₃", "formula": "Ga2O3", "defect": "Mg on a site of Ga next to N on a site of O", "symbol": "Mg_Ga–N_O", "charge": 3, "spin_S": "1/2", "lies_on": "site 1 of O's 3 kinds (3 Ga at a mean 1.91 Å in the crystal) and site 2 of Ga's 2 kinds (6 O at a mean 2.00 Å in the crystal)", "method": "Every coupling is calculated by DFT, and not measured, in the plane-wave PAW program VASP 6.6.1 (a patched build), with the tensors as in Szász, Hornos, Marsman and Gali (Phys. Rev. B 88, 075202). Each is under its method's name: the screened hybrid HSE06; DD-PBE0, an unscreened hybrid with a share of 1/ε∞ = 0.265 of exact exchange (with ε∞ from r²SCAN in our DFT code); the meta-GGA r²SCAN; or the GGA PBEsol. With less exact exchange a trapped carrier tends to spread further. The cell has 170 sites, on r²SCAN's lattice from our DFT code, with the Γ point alone, a cutoff of 405 eV and the PAW files Ga_d_GW, Mg_pv, N and O. The starting structure and the spin came from an earlier search over sites, shapes and spins, in r²SCAN and HSE06 in our DFT code. HSE06 relaxed it at that spin, aiming at forces under 0.05 eV/Å. Each method was then made self-consistent at that one structure and spin, from HSE06's orbitals. The contact term includes VASP's perturbative term for the core's polarisation at N and O, which VASP finds with a GGA's potential in every method. It leaves out the frozen core's polarisation at Ga and Mg. The calculation is scalar-relativistic, with no spin–orbit coupling, and so has no g shift and no orbital term. It has no vibrations either. Nuclear spins, moments and abundances are from EasySpin's table, after Stone (IAEA INDC(NDS)-0658 and 0650).", "lab_check": "For nuclei other than transition-metal guests' own, the method passed its check against 73 measured couplings of 45 centres: HSE06's median error in a coupling's size was 7%, with 65 within 30%. DD-PBE0's was 7%, r²SCAN's 10% and PBEsol's 19%. HSE06's median error in 16 measured quadrupole couplings' sizes was 8%, and 58 of 71 centres had the point group of their source's model. Signs weren't checked, and many of the measured values were read from abstracts or from others' tables. Another 8 measured centres have no finished calculation.", "known_error": "In tests in HSE06 on a few centres, the largest coupling of the atom with the most spin changed by up to 7% in a cell twice as large (5 centres, in SiC, AlN, Si₃N₄ and HfO₂), by up to 3% with a higher cutoff and finer grids (9 centres), and by under 1% when relaxed further (10). In the first two of those tests, weaker couplings changed by up to 11% and 6%. All of those were at the Γ point. For five more centres in smaller cells of InGaZnO₄, In₂O₃ and ZnO, three of them at a mean-value point, the higher cutoff and finer grids changed none by over 4%. In narrower gaps the spin reaches further, and the errors are larger: for Se⁺ in Si, in PBEsol, 512 sites on a mesh changed the nearest Si's coupling by about 20%, and a weaker one by over a factor of two. Each PAW file was tested on a few small radicals or free ions, against all-electron X2C in PySCF in the same functional, with the coupling's operator by our own code. Each isotope below has VASP's error in a for the worst test with s-like spin, and for the worst with pure p or d spin, whose a comes from polarisation alone, where there was such a test. Those errors are percentages of the all-electron HSE06 value, and a positive one lies on the side away from zero. With p or d spin, much of r²SCAN's and PBEsol's difference from HSE06 in a is this error in the core's treatment, so b and the atoms' spins compare the functionals more fairly. The field gradients weren't tested in that way. Quadrupole couplings of B, Zn, Ga, Ge and In may be somewhat off. Searching 61 defects again, with three times the random moves, found a lower state at 7 of their 183 stable charges (4%).", "definitions": "Couplings are for H = S·A·I, with the state's whole spin S, and include the sign of the isotope's magnetic moment. The isotropic part a is the contact term. The axial part b is half of the dipolar principal value of largest size, so an axial tensor has a + 2b along its axis and a − b across it. At g = 2, 28.0 MHz splits a line by 1 mT. Vzz is the electric field gradient's principal value of largest size, and η is |Vxx − Vyy|/|Vzz|. In the methods other than HSE06, b and Vzz are from the principal values whose axes lie nearest to HSE06's. An atom's spin is the net spin, in electrons, of all the space that is nearer to it than to any other atom, so a vacancy's is shared among its neighbours. The parts by angular momentum are those within its PAW sphere, which misses much of a diffuse orbital and can take in some of a neighbour's. Places are in Å from the defect's middle. They and the axes are in the Cartesian frame of the primitive cell below. A small v is a vacancy.", "structure_in_HSE06": {"in_words": "One Mg lies 0.35 Å from a 6-fold site of Ga, with 5 O at 1.93 to 2.17 Å. One N lies between the sites, with 2 O at 1.34 Å and 1 Ga at 2.17 Å. A 3-fold site of O is empty, 2.21 Å from the Mg and 1.66 Å from the N. Those two atoms are 2.62 Å apart. Of the host's other atoms, these have drawn apart: O–Ga from 1.94 to 2.57 Å and Ga–O from 1.94 to 3.04 Å.", "atoms_as_element_x_y_z_spin": ["Mg -0.58 0.64 1.25 0.01", "N 0.68 0.29 -1.02 0.63", "O 2.00 0.37 -1.19 0.14", "O 0.19 1.47 -0.60 0.15", "O -2.35 0.57 0.48 0.00", "O -0.64 2.25 2.37 0.00", "O -0.64 -1.03 2.34 0.00", "O 1.41 0.58 1.70 0.00", "Ga -0.59 -0.86 -2.34 0.00", "Ga -0.53 -2.64 1.19 0.00", "Ga -0.65 2.11 -2.28 0.01", "O -1.64 0.59 -2.39 0.00"]}, "spin_on_all_atoms_by_element": {"HSE06": {"Ga": 0.03, "Mg": 0.01, "N": 0.64, "O": 0.33}, "DD-PBE0": {"Ga": 0.03, "Mg": 0.01, "N": 0.64, "O": 0.33}, "r²SCAN": {"Ga": 0.03, "Mg": 0.01, "N": 0.62, "O": 0.34}, "PBEsol": {"Ga": 0.04, "Mg": 0.01, "N": 0.57, "O": 0.38}}, "isotopes": {"¹⁴N": {"I": "1", "γ/2π_MHz/T": 3.078, "Q_barn": 0.02044, "natural_abundance_percent": 99.632, "tests_on_radicals": {"with s-like spin": {"all_electron_a_in_HSE06_MHz": 127, "VASP's_error_percent": {"HSE06": 2, "r²SCAN": 13, "PBEsol": 5}}, "with pure p spin": {"all_electron_a_in_HSE06_MHz": 26.2, "VASP's_error_percent": {"HSE06": 6, "r²SCAN": 67, "PBEsol": 22}}, "VASP's_error_in_b_in_HSE06_percent": 3}}, "²⁵Mg": {"I": "5/2", "γ/2π_MHz/T": -2.608, "Q_barn": 0.199, "natural_abundance_percent": 10.0, "tests_on_radicals": {"with s-like spin": {"all_electron_a_in_HSE06_MHz": -177, "VASP's_error_percent": {"HSE06": 0, "r²SCAN": -6, "PBEsol": 0}}, "VASP's_error_in_b_in_HSE06_percent": 1}}, "⁶⁹Ga": {"I": "3/2", "γ/2π_MHz/T": 10.248, "Q_barn": 0.171, "natural_abundance_percent": 60.108, "tests_on_radicals": {"with s-like spin": {"all_electron_a_in_HSE06_MHz": 1783, "VASP's_error_percent": {"HSE06": -1, "r²SCAN": -3, "PBEsol": 0}}, "with pure p spin": {"all_electron_a_in_HSE06_MHz": -310, "VASP's_error_percent": {"HSE06": 22, "r²SCAN": 31, "PBEsol": 5}}, "VASP's_error_in_b_in_HSE06_percent": -2}}, "¹⁷O": {"I": "5/2", "γ/2π_MHz/T": -5.774, "Q_barn": -0.0256, "natural_abundance_percent": 0.038, "tests_on_radicals": {"with s-like spin": {"all_electron_a_in_HSE06_MHz": -275, "VASP's_error_percent": {"HSE06": 3, "r²SCAN": 15, "PBEsol": 6}}, "with pure p spin": {"all_electron_a_in_HSE06_MHz": -58.8, "VASP's_error_percent": {"HSE06": 5, "r²SCAN": 69, "PBEsol": 19}}, "VASP's_error_in_b_in_HSE06_percent": 2}}}, "about_the_shells": "No symmetry was imposed on the runs. The approximate point group has those of the crystal's operations that keep the nearby atoms within 0.07 Å (0.2 Å in a flexible network, if its bonds match), and the main spins and their couplings within 15%, in HSE06 or on a mesh if one was run. Spins and tensors are averaged over it, since the supercell and its k-point often have less symmetry than the defect. Where they split like nuclei by more than that, the group found is too low. A shell is the nuclei of one element that lie about as far from the defect's middle and whose principal values match within about 5% of the largest, by symmetry or by chance. Its values are their mean, and its place, neighbours and axis are those of one of them. Only the defect's own atoms, those with the most spin and the most strongly coupled are given, and none that lies nearly as close to the defect's image in the next cell. The values are for one frozen structure, whose spin can be gathered on fewer atoms than ESR finds. A real centre that hops or tunnels between like distortions shows their average, and one on another of the host's sites may differ.", "approximate_point_group": "C1", "shells": [{"nucleus": "¹⁴N", "count": 1, "role": "the defect's own and the one with the most spin in HSE06", "place_Å": "0.68 0.29 -1.02", "neighbours": "2 O at 1.34 Å and 1 Ga at 2.17 Å", "spin_on_each_atom": {"HSE06": 0.635, "DD-PBE0": 0.639, "r²SCAN": 0.62, "PBEsol": 0.567}, "spin_in_its_sphere_in_HSE06": {"s": 0.024, "p": 0.457}, "isotropic_a_MHz": {"HSE06": 45.4, "DD-PBE0": 46.1, "r²SCAN": 60.7, "PBEsol": 27.9}, "core's_part_of_a_in_HSE06_MHz": -38.1, "axial_b_MHz": {"HSE06": 38.4, "DD-PBE0": 38.6, "r²SCAN": 38.4, "PBEsol": 33.5}, "principal_values_in_HSE06_MHz": [122, 7.39, 6.64], "axis_of_b_in_HSE06": "0.10 -0.32 0.94", "quadrupole_coupling_eQVzz/h_MHz": {"HSE06": 4.42, "DD-PBE0": 4.42, "r²SCAN": 4.48, "PBEsol": 4.4}, "η_in_HSE06": 0.41}, {"nucleus": "²⁵Mg", "count": 1, "role": "the defect's own", "place_Å": "-0.58 0.64 1.25", "from_the_nearest_atom_with_the_most_spin_Å": 2.62, "neighbours": "5 O at 1.93 to 2.17 Å", "spin_on_each_atom": {"HSE06": 0.005, "DD-PBE0": 0.005, "r²SCAN": 0.006, "PBEsol": 0.008}, "spin_in_its_sphere_in_HSE06": {"d": 0.001}, "isotropic_a_MHz": {"HSE06": 0.6, "DD-PBE0": 0.61, "r²SCAN": 0.35, "PBEsol": 0.05}, "axial_b_MHz": {"HSE06": 0.17, "DD-PBE0": 0.16, "r²SCAN": 0.16, "PBEsol": 0.18}, "principal_values_in_HSE06_MHz": [0.93, 0.57, 0.3], "quadrupole_coupling_eQVzz/h_MHz": {"HSE06": -12.3, "DD-PBE0": -12.3, "r²SCAN": -12.2, "PBEsol": -11.6}, "η_in_HSE06": 0.96}, {"nucleus": "⁶⁹Ga", "count": 1, "place_Å": "-0.65 2.11 -2.28", "from_the_nearest_atom_with_the_most_spin_Å": 2.58, "neighbours": "4 O at 1.77 to 1.98 Å", "spin_on_each_atom": {"HSE06": 0.014, "DD-PBE0": 0.014, "r²SCAN": 0.015, "PBEsol": 0.018}, "spin_in_its_sphere_in_HSE06": {"s": 0.004, "p": 0.008, "d": 0.004}, "isotropic_a_MHz": {"HSE06": 75.9, "DD-PBE0": 74.6, "r²SCAN": 91.7, "PBEsol": 108}, "axial_b_MHz": {"HSE06": 7.03, "DD-PBE0": 6.96, "r²SCAN": 7.59, "PBEsol": 8.65}, "principal_values_in_HSE06_MHz": [89.9, 70.3, 67.4], "axis_of_b_in_HSE06": "0.44 -0.08 0.89", "quadrupole_coupling_eQVzz/h_MHz": {"HSE06": 52.7, "DD-PBE0": 52.9, "r²SCAN": 50.7, "PBEsol": 50.0}, "η_in_HSE06": 0.36}, {"nucleus": "¹⁷O", "count": 1, "place_Å": "0.19 1.47 -0.60", "from_the_nearest_atom_with_the_most_spin_Å": 1.34, "neighbours": "1 N at 1.34 Å, 1 Ga at 1.98 Å and 1 Mg at 2.17 Å", "spin_on_each_atom": {"HSE06": 0.146, "DD-PBE0": 0.146, "r²SCAN": 0.147, "PBEsol": 0.153}, "spin_in_its_sphere_in_HSE06": {"s": 0.003, "p": 0.111}, "isotropic_a_MHz": {"HSE06": -22.1, "DD-PBE0": -22.4, "r²SCAN": -31.7, "PBEsol": -15.1}, "core's_part_of_a_in_HSE06_MHz": 20.2, "axial_b_MHz": {"HSE06": -27.6, "DD-PBE0": -27.6, "r²SCAN": -27.2, "PBEsol": -26.7}, "principal_values_in_HSE06_MHz": [-77.3, 6.99, 4.04], "axis_of_b_in_HSE06": "0.07 -0.35 0.93", "quadrupole_coupling_eQVzz/h_MHz": {"HSE06": -12.6, "DD-PBE0": -12.6, "r²SCAN": -12.5, "PBEsol": -11.6}, "η_in_HSE06": 0.79}, {"nucleus": "¹⁷O", "count": 1, "place_Å": "2.00 0.37 -1.19", "from_the_nearest_atom_with_the_most_spin_Å": 1.34, "neighbours": "1 N at 1.34 Å and 2 Ga at 2.03 to 2.25 Å", "spin_on_each_atom": {"HSE06": 0.139, "DD-PBE0": 0.138, "r²SCAN": 0.141, "PBEsol": 0.15}, "spin_in_its_sphere_in_HSE06": {"s": 0.002, "p": 0.106}, "isotropic_a_MHz": {"HSE06": -14.8, "DD-PBE0": -15.1, "r²SCAN": -24.2, "PBEsol": -7.02}, "core's_part_of_a_in_HSE06_MHz": 19.7, "axial_b_MHz": {"HSE06": -26.5, "DD-PBE0": -26.5, "r²SCAN": -26.2, "PBEsol": -26.2}, "principal_values_in_HSE06_MHz": [-67.8, 13.1, 10.4], "axis_of_b_in_HSE06": "0.04 -0.44 0.90", "quadrupole_coupling_eQVzz/h_MHz": {"HSE06": -11.7, "DD-PBE0": -11.8, "r²SCAN": -11.5, "PBEsol": -10.7}, "η_in_HSE06": 0.59}, {"nucleus": "⁶⁹Ga", "count": 1, "place_Å": "2.87 0.57 0.63", "from_the_nearest_atom_with_the_most_spin_Å": 2.76, "neighbours": "4 O at 1.79 to 2.03 Å", "spin_on_each_atom": {"HSE06": 0.009, "DD-PBE0": 0.008, "r²SCAN": 0.009, "PBEsol": 0.011}, "spin_in_its_sphere_in_HSE06": {"s": 0.002, "p": 0.007, "d": 0.002}, "isotropic_a_MHz": {"HSE06": 42.6, "DD-PBE0": 42.1, "r²SCAN": 52.2, "PBEsol": 57.3}, "axial_b_MHz": {"HSE06": 5.56, "DD-PBE0": 5.52, "r²SCAN": 5.96, "PBEsol": 6.6}, "principal_values_in_HSE06_MHz": [53.7, 37.3, 36.8], "axis_of_b_in_HSE06": "0.50 0.09 0.86", "quadrupole_coupling_eQVzz/h_MHz": {"HSE06": 62.3, "DD-PBE0": 62.6, "r²SCAN": 60.1, "PBEsol": 59.1}, "η_in_HSE06": 0.17}, {"nucleus": "⁶⁹Ga", "count": 1, "place_Å": "-0.59 -0.86 -2.34", "from_the_nearest_atom_with_the_most_spin_Å": 2.17, "neighbours": "3 O at 1.78 to 1.81 Å and 1 N at 2.17 Å", "spin_on_each_atom": {"HSE06": 0.001, "DD-PBE0": 0.001, "r²SCAN": 0.0, "PBEsol": 0.004}, "spin_in_its_sphere_in_HSE06": {"s": -0.002, "p": -0.002, "d": 0.005}, "isotropic_a_MHz": {"HSE06": -29.3, "DD-PBE0": -29.7, "r²SCAN": -32.4, "PBEsol": -16.8}, "axial_b_MHz": {"HSE06": 3.5, "DD-PBE0": 3.48, "r²SCAN": 3.32, "PBEsol": 3.91}, "principal_values_in_HSE06_MHz": [-34.3, -31.3, -22.3], "axis_of_b_in_HSE06": "0.56 0.76 0.33", "quadrupole_coupling_eQVzz/h_MHz": {"HSE06": 71.7, "DD-PBE0": 72.1, "r²SCAN": 69.0, "PBEsol": 67.3}, "η_in_HSE06": 0.05}, {"nucleus": "⁶⁹Ga", "count": 1, "place_Å": "2.72 -1.07 -2.77", "from_the_nearest_atom_with_the_most_spin_Å": 3.01, "neighbours": "6 O at 1.89 to 2.25 Å", "spin_on_each_atom": {"HSE06": 0.001, "DD-PBE0": 0.001, "r²SCAN": 0.001, "PBEsol": 0.002}, "isotropic_a_MHz": {"HSE06": 7.47, "DD-PBE0": 7.32, "r²SCAN": 9.06, "PBEsol": 12.4}, "axial_b_MHz": {"HSE06": 1.01, "DD-PBE0": 1.0, "r²SCAN": 1.0, "PBEsol": 1.1}, "principal_values_in_HSE06_MHz": [9.48, 6.48, 6.45], "axis_of_b_in_HSE06": "-0.49 0.69 0.53", "quadrupole_coupling_eQVzz/h_MHz": {"HSE06": 23.2, "DD-PBE0": 23.3, "r²SCAN": 22.6, "PBEsol": 22.2}, "η_in_HSE06": 0.34}], "agreement_between_methods": {"about": "Each is against HSE06. The overlap is 1 − Σ|s − s′|/Σ(|s| + |s′|) over all atoms, and is 1 where their spins are the same. The counts and the mean are over the shells above that have a principal value of 5 MHz or more in HSE06, and the mean is of the changes' sizes, in the principal value whose axis lies nearest to that of HSE06's largest. DD-PBE0 has nearly HSE06's share of exact exchange in this host, so their agreement is little test.", "DD-PBE0": {"overlap_of_the_atoms'_spins": 1.0, "shells_with_the_same_sign_of_a": "7 of 7", "same_strongest_shell": true, "mean_change_in_the_largest_principal_value_percent": 1}, "r²SCAN": {"overlap_of_the_atoms'_spins": 0.98, "shells_with_the_same_sign_of_a": "7 of 7", "same_strongest_shell": true, "mean_change_in_the_largest_principal_value_percent": 15}, "PBEsol": {"overlap_of_the_atoms'_spins": 0.93, "shells_with_the_same_sign_of_a": "7 of 7", "same_strongest_shell": false, "mean_change_in_the_largest_principal_value_percent": 29}}, "host_crystal": {"space_group": "C2/m", "primitive_cell_Å": ["0.0000 3.0398 0.0000", "-1.3888 0.0000 5.6410", "6.1283 -1.5199 0.0022"], "supercell_matrix": [[-2, -2, -1], [-4, 1, 0], [1, -1, -2]], "nearest_image_Å": 12.6}, "run_times": ["a rough start in PBEsol or PBEsol+U, an HSE06 relaxation, and the couplings in HSE06 and then in the three other methods, in VASP (170 atoms): 12,918 s on 32 vCPUs (Intel Xeon)."]}